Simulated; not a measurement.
{"conductor": "Ir (fcc)", "boundary": "Σ7 (321)[-111] symmetric tilt boundary", "disorientation_deg": 38.2, "series": ["The resistance of grain boundaries in Ir (fcc): symmetric tilt about [-111]", "The resistance of grain boundaries in Ir (fcc): symmetric tilt about [11-2]", "The resistance of the Σ7 (321)[-111] symmetric tilt boundary in cubic conductors"], "method": "Landauer transmission at zero bias between two semi-infinite perfect crystals, from plane-wave PAW DFT in our DFT code, in r²SCAN, PBEsol, LAK (the meta-GGA of Lebeda, Aschebrock and Kümmel) and PBEsol+SOC (with spin–orbit coupling), all on one structure. The junction's potential comes from a slab of 94 atoms, with about 15 Å or more of each crystal, k-points that span 38 Å or more, a Gaussian smearing of 0.1 eV and no search for lower electronic states. The program then solved that slab again with Fermi–Dirac occupations at 300 K, on k-points that it chose for an error of 1% in the resistance (162 inequivalent ones in r²SCAN, where the table of runs counts the first run's). Each crystal's potential comes from a bulk run of its own. The plane waves fade out smoothly around 570 eV in r²SCAN, 330 eV in PBEsol, 570 eV in LAK and 330 eV in PBEsol+SOC. The conductance per area, G, is averaged over the electrons' energies at 300 K, with the atoms at rest, and is summed over 665 inequivalent k-points in r²SCAN, which the program refined. With G₁ and G₂ the perfect crystals' ballistic conductances, the specific resistance is 1/G − (1/G₁ + 1/G₂)/2, a formula that takes the arriving electrons' directions to be randomised. 1 fΩ m² is 10⁻¹⁵ Ω m².", "structure_found_by": "The clean boundary is flat, ordered and at 0 K. 1,725 trials on interatomic potentials, ranked by the learned potential PET-MAD, proposed its forms. r²SCAN relaxed the best in a periodic bicrystal, whose boundaries are about 13 Å apart, and this is the lowest that ended soundly, or the simplest that ties with it. It was then set between two perfect crystals at r²SCAN's lattice, which were held at the offset of that bicrystal's grains, and r²SCAN relaxed the 19 Å between them again, in a slab with about 7 Å or more of each.", "tests": "On 15 ordered grain boundaries in 11 conductors, 25 Å of each crystal in the slab changed the resistance by at most 0.5%. Relaxing a region about 10 Å thicker around each of those boundaries changed its resistance by at most 2%. As a second code, SIESTA with TBtrans repeated 200 of our smaller ordered boundaries in PBEsol, on the same structures and by the same formula. Of those, 95 had a guest, and 183 were drawn at random. It gave no result on 2 more. Our DFT code's whole resistance differed from SIESTA's by a median 1.3%, and by at most 20%.", "lab_check": "This method missed its lab check. As a share of what measured polycrystals show for each boundary crossed, which is itself uncertain by up to twofold, the median resistance of clean coincidence boundaries was about 90% in Al, 20% in Cu and 20% in Ni. Against less certain measurements it was about 50% in Au and 80% in Mo. Aluminium's coherent twin resisted 9 times as much as in its one measurement, in each of two programs. Earlier studies by this method missed too, as real boundaries in bulk metals resisted more than the calculated ones.", "results": {"r²SCAN": {"specific_resistance_fOhm_m2": 0.757, "conductance_per_fOhm_m2": 0.7963, "perfect_crystal's_ballistic_conductance_per_fOhm_m2": 2.0, "percent_of_channels_reflected": 60.2, "program's_estimate_of_the_k_sum's_error_in_the_conductance_percent": 0.9}, "PBEsol": {"specific_resistance_fOhm_m2": 0.724, "conductance_per_fOhm_m2": 0.8195, "perfect_crystal's_ballistic_conductance_per_fOhm_m2": 2.02, "percent_of_channels_reflected": 59.4, "program's_estimate_of_the_k_sum's_error_in_the_conductance_percent": 0.9}, "LAK": {"specific_resistance_fOhm_m2": 0.819, "conductance_per_fOhm_m2": 0.7541, "perfect_crystal's_ballistic_conductance_per_fOhm_m2": 1.97, "percent_of_channels_reflected": 61.8, "program's_estimate_of_the_k_sum's_error_in_the_conductance_percent": 0.9}, "PBEsol+SOC": {"specific_resistance_fOhm_m2": 0.742, "conductance_per_fOhm_m2": 0.7901, "perfect_crystal's_ballistic_conductance_per_fOhm_m2": 1.91, "percent_of_channels_reflected": 58.7, "program's_estimate_of_the_k_sum's_error_in_the_conductance_percent": 1.0}}, "range_across_methods_as_percent_of_their_mean": 12.5, "resistivity_that_one_such_boundary_across_a_line_every_10_nm_would_add_uOhm_cm": {"r²SCAN": 7.57, "PBEsol": 7.24, "LAK": 8.19, "PBEsol+SOC": 7.42}, "copper_calculated_likewise": {"boundary": "Σ7 (321)[-111] symmetric tilt boundary", "specific_resistance_fOhm_m2": {"r²SCAN": 0.158, "PBEsol": 0.157, "LAK": 0.163}, "this_boundary's_over_that": {"r²SCAN": 4.8, "PBEsol": 4.6, "LAK": 5.0}}, "the_boundary": {"about": "In r²SCAN, for the clean boundary in the periodic bicrystal. A bond joins atoms within 3.28 Å. An atom is disturbed if its neighbours lie, as a root mean square, over a tenth of the shortest bond from their places in either grain.", "lattice_constants_A": [3.845, 3.845, 3.845], "energy_J_m2": 1.521, "excess_volume_A3_per_A2": 0.28, "repeat's_area_A2": 27.7, "the_boundary's_plane_is": "a glide plane", "disturbed_atoms_per_nm2": 36.2, "net_bonds_missing_per_nm2": 28.9, "shortest_distances_A": {"bicrystal": {"Ir–Ir": 2.52}, "bulk": {"Ir–Ir": 2.72}}}, "its_electrons": {"method": "r²SCAN", "percent_reflected_at_0.15_eV_below_the_Fermi_level_at_it_and_0.15_eV_above": [60, 60, 59], "least_and_most_Bader_charge_e": {"between_the_crystals": {"Ir": [-0.04, 0.03]}, "in_the_lower_crystal": {"Ir": 0.0}}}, "structure": {"repeat_in_the_plane_A": [[4.4398, 4.1531, 0.0], [-2.2199, 4.1531, 0.0]], "lower_crystal": {"fills_the_heights_below_A": 3.225, "vectors_A": [[-2.2199, 4.1531, 0.0], [-4.4398, -4.1531, 0.0], [0.0, -2.6698, 0.5138]], "atoms_A": [["Ir", -0.555, 5.488, 6.051]]}, "atoms_between_A": [["Ir", 1.666, 2.232, 3.479], ["Ir", -0.563, 3.711, 4.002], ["Ir", -0.557, 1.044, 4.502], ["Ir", 1.662, 6.674, 5.033], ["Ir", 1.66, 4.006, 5.538], ["Ir", -0.562, 5.49, 6.044], ["Ir", -0.551, 2.823, 6.576], ["Ir", 3.881, 4.309, 7.07], ["Ir", 1.66, 5.787, 7.584], ["Ir", 1.667, 3.116, 8.106], ["Ir", -0.56, 4.594, 8.625], ["Ir", -0.544, 1.935, 9.144], ["Ir", 1.67, 7.573, 9.64], ["Ir", 1.658, 4.894, 10.141], ["Ir", 1.695, 2.226, 10.664], ["Ir", -0.534, 3.773, 11.211], ["Ir", 3.768, 5.029, 11.73], ["Ir", 1.725, 6.668, 12.081], ["Ir", 0.615, 2.515, 13.151], ["Ir", 0.438, 5.029, 13.503], ["Ir", 2.796, 3.773, 14.022], ["Ir", 2.805, 6.379, 14.569], ["Ir", 0.548, 0.741, 15.092], ["Ir", 0.56, 3.42, 15.592], ["Ir", 0.566, 6.088, 16.089], ["Ir", 2.77, 4.594, 16.608], ["Ir", -1.663, 3.116, 17.127], ["Ir", 0.55, 1.634, 17.649], ["Ir", 0.551, 4.309, 18.163], ["Ir", 2.779, 2.823, 18.656], ["Ir", 2.768, 5.49, 19.189], ["Ir", -1.67, 4.006, 19.695], ["Ir", 0.552, 2.521, 20.2], ["Ir", 0.552, 5.197, 20.73], ["Ir", 2.767, 3.711, 21.231], ["Ir", 2.776, 6.385, 21.754]], "upper_crystal": {"fills_the_heights_above_A": 22.007, "vectors_A": [[2.2199, -4.1531, 0.0], [4.4398, 4.1531, 0.0], [0.0, 2.6698, 0.5138]], "atoms_A": [["Ir", 2.775, 2.818, 18.668]]}}, "run_times": ["r²SCAN relaxation between two leads, in our DFT code (64 atoms): 19 s on one H200.", "r²SCAN transmission in our DFT code (94 atoms): 273 s on one H200.", "PBEsol transmission in our DFT code (94 atoms): 154 s on one H200.", "LAK transmission in our DFT code (94 atoms): 261 s on one H200.", "PBEsol+SOC transmission in our DFT code (94 atoms): 646 s on one H200."]}